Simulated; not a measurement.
{"formula": "YFeAl5", "space_group": "P4/mmm", "property": "magnetocrystalline anisotropy and orbital moments", "method": {"name": "r²SCAN with spin–orbit coupling, in the projected form, by second variation, summed by tetrahedra", "program": "dft", "known_error": "On 20 ferromagnetic metals in our tests, given their measured structures and orders, it had the measured easy direction for 16 and the anisotropy constant within a factor of two for 10, but another order can reverse its sign. r²SCAN has no unique form for spins that can tilt. On 60 random magnets with small cells, in the DFT code but with smearing, older PAW data and coarser k-meshes, the spin–orbit part in its multicollinear form, which we trust less, differed from the projected form's by a median of 21%, and had the other sign for 6. In the projected form, second variation came within 10% of self-consistent runs for 56 of the 58 of those that had both."}, "notes": ["In the calculated order, spins are opposed in all of the Fe–Fe pairs at 4.22 Å and in none at 5.97 Å. The real crystal's pattern can be another.", "The anisotropy is for 0 K, and includes the dipolar energy. We haven't tested the orbital moments against measurements.", "The remaining notes are on the crystal's structure and ground state.", "r²SCAN puts the magnetic metals Cr, Fe and Co too low in energy beside many of their compounds, so one that has been made can seem unstable, most of all where that element is among its competing phases.", "r²SCAN can give a metal moments that are too large, or that the real one lacks, and can choose the wrong order."], "values": {"anisotropy_constant_MJ_per_m3": -0.2, "anisotropy_energy_meV_per_magnetic_atom": -0.15, "easy_plane_at_right_angles_to": "c", "direction_is_clear_of_the_k_point_error": true, "orbital_moments_μB": {"spins along c": {"Fe": 0.037}, "spins along a": {"Fe": 0.052}}}, "structure": {"cell": {"a": 4.223, "c": 6.867}, "sites": [["Y", "1a", 0, 0, 0], ["Fe", "1b", 0, 0, 0.5], ["Al", "1c", 0.5, 0.5, 0], ["Al", "4i", 0, 0.5, 0.3114]], "relaxed_in": "r²SCAN", "starting_structure": "a calculated one from the Alexandria database"}, "ground_state": {"method": "r²SCAN", "program": "dft", "energy_above_hull_meV_per_atom": 37, "magnetic_order": "antiferromagnetic"}, "notes_on_the_results": {"notes": ["Spin–orbit coupling is added to the collinear state by second variation. In r²SCAN the spin moments within atomic spheres are Fe ±1.77 μB.", "The spins lie in the plane at right angles to c. Along c they cost 0.149 meV per magnetic atom more, so K = −0.195 MJ/m³, to within about 0.009 from the k-points and how they are summed.", "In meV per magnetic atom, the energy along a less that along c is made of −0.155 from spin–orbit coupling in second variation with smearing, +0.000 from removing the smearing and +0.005 from the dipolar fields between the atoms (without a sample's shape). Half the change in each element's spin–orbit energy is Y −0.051, Fe −0.096, Al −0.008. That splits what two elements cause together equally between them, and would add up to the first part if second order were exact.", "Orbital moments are means over a site's atoms, projected on orthogonalised (Löwdin) atomic orbitals, in second variation, and positive where parallel to the atom's spin.", "The dipolar part is summed over the spin density of the run without spin–orbit coupling. It leaves out each atom's field on itself, taking an atom to be all the points that lie nearest to it. With touching spheres as the atoms, it would be +0.007 meV per magnetic atom, in place of +0.005.", "In its projected form, r²SCAN sees the spin density only along the direction that is being tested, so a tilt of the spins away from that direction has no exchange field.", "The finest k-mesh has 1,176 points. The directions' energies are summed on it by tetrahedra, which have no smearing but converge more slowly with the k-mesh. The density, the spin and orbital moments and the elements' shares have a Gaussian smearing of 0.1 eV. The PAW data and the cutoff, of 561 eV, are the defaults of the DFT code."]}, "run_times": {"this_property": ["r²SCAN single point (14 atoms, 147 k-points, spin-polarised): 23 s on 4 vCPUs (Intel Xeon).", "NumPy and SciPy, dipolar sum over the spin density: 12 s on 4 vCPUs (Intel Xeon).", "r²SCAN single point with force-theorem magnetic anisotropy, continued from the converged state (14 atoms, 147 k-points, 1,176-point k-mesh for the non-self-consistent bands, spin-polarised): 3.0 min on 4 vCPUs (Intel Xeon).", "Together these used 14 vCPU-minutes."]}}